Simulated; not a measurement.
{"formula": "Mg4ZnSe5", "space_group": "R3m", "property": "doping limits", "method": {"name": "r²SCAN+rVV10 supercells of the charged native defects, at one k-point, corrected for their size, and set against HSE06's band edges", "program": "VASP 6.6.1, with our DFT code for the band edges and the permittivity, and pydefect 0.10.1 for the correction", "known_error": "Where two crystals' limits differed by 0.75 eV or more, the one with the lower value had reached the higher measured carrier density in 26 of 26 p-type pairs, mostly against three oxides, and 36 of 47 n-type ones, and in wide gaps the limits can be too hopeful by 0.7 eV or more."}, "notes": ["A limit is the Fermi level at which the first of these native defects costs nothing, and says nothing of whether a dopant dissolves or is shallow.", "The remaining notes are on the crystal's structure and ground state.", "The gap in r²SCAN+rVV10 is typically 20 to 30% too narrow, by our tests."], "caution": "Some of these results are doubtful; see the notes after them.", "values": {"host_band_gap_eV": 3.05, "p_type_limit_above_valence_band_eV": null, "n_type_limit_below_conduction_band_eV": -0.2, "growth_for_these_limits": "the best for each doping"}, "structure": {"cell": {"a": 4.146, "c": 50.966}, "sites": [["Mg", "3a", 0, 0, 0], ["Mg", "3a", 0, 0, 0.1979], ["Mg", "3a", 0, 0, 0.4011], ["Mg", "3a", 0, 0, 0.5989], ["Zn", "3a", 0, 0, 0.7994], ["Se", "3a", 0, 0, 0.1475], ["Se", "3a", 0, 0, 0.3508], ["Se", "3a", 0, 0, 0.5486], ["Se", "3a", 0, 0, 0.7514], ["Se", "3a", 0, 0, 0.9497]], "relaxed_in": "r²SCAN+rVV10", "starting_structure": "a calculated one from the Alexandria database"}, "ground_state": {"method": "r²SCAN+rVV10", "program": "our DFT code", "energy_above_hull_meV_per_atom": 30, "magnetic_order": "none"}, "notes_on_the_results": {"notes": ["The limits are from vacancies of Mg, Zn and Se; interstitial Mg, Zn and Se; the antisites Se on Mg, Se on Zn, Mg on Se and Zn on Se. Of the sites of Mg and Se, only three each were calculated. Net charges are in brackets, with any spin. With its electrons paired, each is taken at its usual charges, or, if it has none, at growing charges of both signs, up to one that is too great for it, and beyond 4 only as far as its ions' full charges lead. Unpaired electrons are tried where one of those states has a level for them. A listed state needn't be the defect's stable one anywhere in the gap, and at a high charge may include carriers that the host traps beside it. The supercell has 70 atoms, and its images lie 11.0 Å apart. There, at one mean-value k-point, away from Γ, VASP relaxed 110 defect structures with PBEsol, and then, with r²SCAN+rVV10, each defect's best at each charge that it held. A relaxation stops, often at its first step in the second functional, once it is predicted to gain under 4 meV more in the first or 8 meV in the second, and that gain is counted. One that runs out of steps may have up to 50 meV left. The size correction (after Kumagai and Oba) uses a static permittivity of 7.0 to 7.3 by axis.", "Aligned by the mean electrostatic potential, HSE06's valence-band top lies 0.35 eV below r²SCAN+rVV10's, and its conduction-band bottom 0.17 eV above r²SCAN+rVV10's, whose gap is 2.53 eV with the supercell's settings. The chemical potentials are bounded by the crystal's competing phases, calculated in our DFT code with r²SCAN+rVV10 at 0 K. Any lower form of its own formula is ignored. These energies put the crystal 30 meV per atom above its competing phases of other formulas, which is within the functional's error, so it is taken as level with them, which narrows the chemical potentials' range or fixes them.", "p-type limit: not settled, since the whole cell rearranged around one form of Mg on Se (4+), which might pin first. The structures that did settle put it at 0.11 eV or more, counted from the valence-band top into the gap. With the Fermi level at that value, interstitial Mg (2+) costs nothing. This is with chemical potentials, counted from the elements at 0 K, of −2.88 eV for Mg, −1.59 eV for Zn and −0.07 eV for Se, in equilibrium with solid MgSe from the Materials Project, solid ZnSe from the Materials Project and solid MgSe₂ from the Materials Project.", "In that growth, with the Fermi level at the valence-band top, the formation energies, in the order in which the donors would pin it, are −0.22 eV for interstitial Mg (2+), −0.16 eV for interstitial Zn (2+), 0.31 eV for Se on Zn (2+), 0.40 eV for Se on Mg (2+), 0.97 eV for the Se vacancy (2+), 2.04 eV for Mg on Se (4+), 2.24 eV for Zn on Se (4+), 0.62 eV for Se on Zn (+, spin 1/2), 0.83 eV for Se on Mg (+, spin 1/2), 2.74 eV for Zn on Se (3+, spin 1/2), 2.75 eV for Mg on Se (3+, spin 1/2), 3.09 eV for Zn on Se (2+), 3.68 eV for Mg on Se (2+), 2.58 eV for interstitial Mg (+, spin 1/2), 2.61 eV for interstitial Zn (+, spin 1/2), 2.62 eV for the Se vacancy (+, spin 1/2) and 4.89 eV for Zn on Se (+, spin 1/2). Interstitial Mg (2+) has 4 Se at 2.44 to 2.50 Å.", "n-type limit: −0.20 eV, counted from the conduction-band bottom into the gap, and so inside the band. Only with the Fermi level there would the Zn vacancy (2−) cost nothing. In a gap this wide, the error in that edge leaves it open whether n-type doping is hindered. This is with chemical potentials, counted from the elements at 0 K, of −1.29 eV for Mg, 0.00 eV for Zn and −1.66 eV for Se, in equilibrium with elemental Zn, solid MgSe from the Materials Project and solid ZnSe from the Materials Project.", "In that growth, with the Fermi level at the conduction-band bottom, the formation energies, in the order in which the acceptors would pin it, are 0.40 eV for the Zn vacancy (2−), 0.53 eV for the Mg vacancy (2−), 4.58 eV for Se on Mg (4−), 2.76 eV for interstitial Se (2−), 4.51 eV for Se on Mg (3−, spin 1/2), 3.24 eV for Se on Mg (2−), 3.27 eV for the Se vacancy (2−), 6.69 eV for Zn on Se (4−), 5.17 eV for Zn on Se (3−, spin 1/2), 1.97 eV for the Zn vacancy (−, spin 1/2), 2.13 eV for the Mg vacancy (−, spin 1/2), 4.38 eV for Zn on Se (2−), 2.60 eV for the Se vacancy (−, spin 1/2), 5.72 eV for Mg on Se (2−), 2.91 eV for interstitial Se (−, spin 1/2), 3.65 eV for Zn on Se (−, spin 1/2), 3.99 eV for Se on Mg (−, spin 1/2) and 4.82 eV for Mg on Se (−, spin 1/2). Where a defect costs more at a greater charge, by these energies it never takes that charge with the Fermi level in the gap. For a lower form of Se on Mg (4−) and Mg on Se (4−) there is only a rough estimate from PBEsol, by which each would pin the Fermi level later. Around the Zn vacancy (2−), its 4 nearest Se (at first 2.45 to 2.51 Å away) move by under 0.05 Å on average.", "HSE06 often falls short in a gap this wide. DD-RSH-CAM, a hybrid whose exact exchange follows the crystal's screening in r²SCAN, puts the band edges 4.0 eV apart, by our DFT code and without spin–orbit coupling. With its edges in place of HSE06's, the same defects would give an n-type limit of 0.24 eV. In our tests on four oxides and nitrides, published n-type limits lay within about 0.2 eV of DD-RSH-CAM's, and three p-type ones between the two hybrids'.", "Se on Mg (4+), Se on Mg (3+), Se on Zn (4+) and Se on Zn (3+) are left out, since each doesn't hold that charge here, and takes electrons from the valence band or from distant atoms. Whether a defect holds a charge was tested only in PBEsol or r²SCAN, so a state that is left out might be held with the Fermi level between r²SCAN's band edge and HSE06's."]}, "run_times": {"this_property": ["Our DFT code, r²SCAN single point, 2 runs (10 atoms): 6 s (49 k-points) and 10 s (196 k-points) on 4 vCPUs (AMD EPYC 9R45).", "Our DFT code, r²SCAN single point with band energies, 3 runs (10 atoms): from 6 s (49 k-points, bands at 3 k-points) to 13 s (49 k-points, bands at 28 k-points) on 4 vCPUs, summing to 28 s.", "Our DFT code, HSE06 single point (10 atoms, 49 k-points): 31 s on 16 vCPUs (Intel Xeon).", "Our DFT code, r²SCAN DFPT Γ-point phonons, permittivity and Born charges with their ground state (10 atoms, 100 k-points, further k-points of its own for the field's response): 3.6 min on 4 vCPUs (Intel Xeon).", "pydefect, finite-size charge corrections, 145 runs: 2 to 3 s each on 4 vCPUs, summing to 5.0 min.", "Our DFT code, r²SCAN DFPT permittivity and Born charges with their ground state (10 atoms, 100 k-points, further k-points of its own for the field's response): 2.4 min on 4 vCPUs (Intel Xeon Platinum 8488C).", "Our DFT code, RPA@r²SCAN dielectric matrix at one q-point with its ground state (10 atoms, 4 k-points, 1,055 empty bands, 150 eV screening cutoff): 13 s on 16 vCPUs (AMD EPYC).", "Our DFT code, DD-RSH-CAM single point (10 atoms, 49 k-points): 35 s on 16 vCPUs (AMD EPYC).", "Its runs, timed or not, include those on the perfect crystal, and any on an element, but not those behind its hull of competing phases."]}}